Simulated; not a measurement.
{"formula": "Sr4Pd3Si", "space_group": "Pmm2", "property": "plasma frequency and Fermi velocity", "method": {"name": "r²SCAN", "program": "The DFT code and BoltzTraP2 26.3.1", "known_error": "In our tests on 28 metals, its plasma frequencies missed the measured ones by 13% in the median and were mostly too high, most of all in the magnets Fe and FeSn, at 1.7 and 2.6 times the measured."}, "notes": ["BoltzTraP2 interpolated the bands from 424 irreducible k-points. The sums over the Fermi surface are at 300 K, without spin–orbit coupling. The plasma frequency is Drude's, unscreened. All electrons are taken to have one mean free path λ, which isn't calculated. Correlations that make electrons heavier are left out."], "values": {"plasma_frequency_eV": 2.79, "rms_fermi_velocity_1e5_m_per_s": 4.43, "resistivity_times_mean_free_path_1e-16_ohm_m2": 31.5, "lowest_plasma_frequency_eV": 1.38, "highest_plasma_frequency_eV": 3.87, "resistivity_times_mean_free_path_along_best_axis_1e-16_ohm_m2": 17.6, "resistivity_times_mean_free_path_along_worst_axis_1e-16_ohm_m2": 90.9}, "structure": {"cell": {"a": 4.417, "b": 4.512, "c": 11.357}, "sites": [["Sr", "1a", 0, 0, 0], ["Sr", "1b", 0, 0.5, 0.49], ["Sr", "1c", 0.5, 0, 0.7103], ["Sr", "1d", 0.5, 0.5, 0.218], ["Pd", "1a", 0, 0, 0.2834], ["Pd", "1b", 0, 0.5, 0.8145], ["Pd", "1c", 0.5, 0, 0.4281], ["Si", "1d", 0.5, 0.5, 0.9021]], "relaxed_in": "r²SCAN", "starting_structure": "a calculated one from the Alexandria database"}, "ground_state": {"method": "r²SCAN", "program": "dft", "energy_above_hull_meV_per_atom": 56, "magnetic_order": "none"}, "notes_on_the_results": {"notes": ["The plasma frequency is 3.87 eV along a, 2.53 along b and 1.38 along c, with a root mean square of 2.79. On their own k-mesh, these sums have 0.43 states per eV and atom at the Fermi level.", "The resistivity times λ is 17.6 × 10⁻¹⁶ Ω m² along a, 36.6 along b and 90.9 along c, with a harmonic mean of 31.5."]}, "run_times": {"this_property": ["r²SCAN single point with band energies (8 atoms, 196 k-points, bands at 72 k-points): 26 s on 4 vCPUs (AMD EPYC).", "r²SCAN single point with band energies, 4 runs (8 atoms, 196 k-points): from 8 s (bands at 168 k-points) to 34 s (bands at 424 k-points) on 16 vCPUs, summing to 65 s.", "BoltzTraP2, band interpolation and Boltzmann transport, 3 runs (8 atoms, 5 bands): from 3 s (72 irreducible k-points) to 4 s (424 irreducible k-points) on 4 vCPUs (AMD EPYC), summing to 10 s.", "Together these used 20 vCPU-minutes."]}}